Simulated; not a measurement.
{"formula": "SrZn2As2", "space_group": "P-3m1", "property": "shifts of the vibrations at Γ with pressure", "method": {"name": "harmonic modes at Γ, from force constants by perturbation theory in r²SCAN, in cells with 2% less and more volume, with the shape and atoms relaxed", "program": "The DFT code, with our own scripts for the modes and their slopes", "known_error": "In our tests on 14 insulators without moments, half of 62 measured slopes, all under 10 cm⁻¹ per GPa, were met within 0.4, and nine in ten within 1.1."}, "notes": ["A Grüneisen parameter is −d ln ν/d ln V, and a slope is that times the frequency over the bulk modulus, both at zero pressure and 0 K.", "In our tests, two codes' Grüneisen parameters differed by up to 0.15 for lines above 170 cm⁻¹, and mostly by up to 0.4 for those from 90 to 150, and none under 90 was compared. For a line near 90 cm⁻¹ that pressure softens fast, they were −5.9 and −4.4.", "Polar modes are taken at their transverse frequencies."], "caution": "The crystal's structure or ground state is in some doubt; see the notes after the results.", "values": {"highest_mode_slope_cm-1_per_GPa": 5.7, "highest_mode_gruneisen_parameter": 1.82, "least_gruneisen_parameter_of_modes_from_50_cm-1": 0.9, "modes": [{"frequency_cm-1": 66, "symmetry": "Eg", "allowed_in": "Raman", "gruneisen_parameter": 0.9, "slope_cm-1_per_GPa": 0.9, "kinetic_energy_and_motion": "Zn 52%, As 48%"}, {"frequency_cm-1": 109, "symmetry": "Eu", "allowed_in": "infrared", "gruneisen_parameter": 2.1, "slope_cm-1_per_GPa": 3.7, "kinetic_energy_and_motion": "Sr 72%, Zn 24%"}, {"frequency_cm-1": 123, "symmetry": "A1g", "allowed_in": "Raman", "gruneisen_parameter": 1.3, "slope_cm-1_per_GPa": 2.6, "kinetic_energy_and_motion": "Zn 93%"}, {"frequency_cm-1": 144, "symmetry": "A2u", "allowed_in": "infrared", "gruneisen_parameter": 2.3, "slope_cm-1_per_GPa": 5.4, "kinetic_energy_and_motion": "Sr 59%, As 41%"}, {"frequency_cm-1": 183, "symmetry": "A2u", "allowed_in": "infrared", "gruneisen_parameter": 0.95, "slope_cm-1_per_GPa": 2.8, "kinetic_energy_and_motion": "Zn 64%, As 18%, Sr 18%; stretches Zn–As"}, {"frequency_cm-1": 186, "symmetry": "Eu", "allowed_in": "infrared", "gruneisen_parameter": 1.84, "slope_cm-1_per_GPa": 5.5, "kinetic_energy_and_motion": "As 56%, Zn 40%; stretches Zn–As"}, {"frequency_cm-1": 188, "symmetry": "A1g", "allowed_in": "Raman", "gruneisen_parameter": 1.3, "slope_cm-1_per_GPa": 4.0, "kinetic_energy_and_motion": "As 93%"}, {"frequency_cm-1": 193, "symmetry": "Eg", "allowed_in": "Raman", "gruneisen_parameter": 1.82, "slope_cm-1_per_GPa": 5.7, "kinetic_energy_and_motion": "As 52%, Zn 48%; stretches Zn–As"}], "bulk_modulus_GPa": 62, "percent_change_of_axes_for_1_percent_of_volume": {"a": 0.32, "c": 0.36}}, "structure": {"cell": {"a": 4.214, "c": 7.271}, "sites": [["Sr", "1a", 0, 0, 0], ["Zn", "2d", "1/3", "2/3", 0.3713], ["As", "2d", "1/3", "2/3", 0.7278]], "relaxed_in": "r²SCAN", "starting_structure": "a calculated one from the Materials Project"}, "ground_state": {"method": "r²SCAN", "program": "dft", "energy_above_hull_meV_per_atom": 0, "magnetic_order": "none"}, "notes_on_the_results": {"notes": ["A separate calculation of its harmonic spectrum, by frozen waves, found no imaginary mode at its own wavevectors.", "The remaining notes are on the crystal's structure and ground state.", "Learned potentials relaxed some other structures of this formula and put them higher, and DFT didn't calculate them, so one may still be lower.", "At its size, the gap in r²SCAN is typically 20 to 40% too narrow, by our tests, and can be under half the real one."]}, "run_times": {"this_property": ["r²SCAN relaxation in a fixed cell, 5 runs (5 atoms, 375 k-points): from 7 s (1 step) to 15 s (4 steps) on 4 vCPUs (AMD EPYC), summing to 52 s.", "r²SCAN DFPT Γ-point phonons with their ground state, 3 runs (5 atoms, 375 k-points): 15 to 22 s each on 16 vCPUs (AMD EPYC), summing to 53 s.", "Together these used 18 vCPU-minutes."]}}